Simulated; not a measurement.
{"formula": "Na3Cd2FeO6", "space_group": "C2/m", "property": "magnetocrystalline anisotropy and orbital moments", "method": {"name": "r²SCAN with spin–orbit coupling, in the projected form, by second variation", "program": "dft", "known_error": "On insulators with first-row d³ or high-spin d⁵ ions in our tests, it missed the measured anisotropy by up to 0.35 meV per magnetic atom. On eight of those in the DFT code, second variation missed by up to 0.13 meV, which was half of that crystal's measured value, and gave the wrong sign for one with a tiny anisotropy. r²SCAN has no unique form for spins that can tilt. On 60 random magnets with small cells, in the DFT code but with older PAW data and coarser k-meshes, the spin–orbit part in its multicollinear form, which we trust less, differed from the projected form's by a median of 21%, and had the other sign for 6. In the projected form, second variation came within 10% of self-consistent runs for 56 of the 58 of those that had both."}, "notes": ["These values belong to the calculated collinear order, which may well not be the real one, and another order would have others.", "Spin–orbit coupling is added to the collinear state by second variation. In r²SCAN the spin moments within atomic spheres are Fe ±2.57 μB. This calculation leaves out the U, so its moments and gap differ from the ground state's. Without spin–orbit coupling, and on a rough k-mesh, the gap is about 1.1 eV.", "The anisotropy is for 0 K, and includes the dipolar energy. We haven't tested the orbital moments against measurements.", "An element's sites are numbered as they come in the structure.", "The remaining notes are on the crystal's structure and ground state.", "In our tests on oxides, the gap in r²SCAN with a U missed measured ones by 0.5 eV on average, and was about as often too wide as too narrow.", "r²SCAN+U can choose the wrong magnetic order, or give one to a crystal that really has none."], "caution": "Some of these results are doubtful; see the notes after them.", "structure": {"cell": {"a": 5.59, "b": 9.649, "c": 5.654, "beta": 109.89}, "sites": [["Na", "2a", 0, 0, 0], ["Na", "4g", 0, 0.3372, 0], ["Cd", "4h", 0, 0.1673, 0.5], ["Fe", "2d", 0, 0.5, 0.5], ["O", "4i", 0.288, 0, 0.7001], ["O", "8j", 0.2107, 0.3588, 0.7116]], "relaxed_in": "r²SCAN+U (U = 2.5 eV on Fe)", "starting_structure": "a calculated one from the Alexandria database"}, "values": {"anisotropy_constant_MJ_per_m3": 0.057, "anisotropy_energy_meV_per_magnetic_atom": 0.051, "easy_axis": "[0.33 0.08 1]", "hard_axis": "[1 −0.17 0.06]", "direction_is_clear_of_the_known_error": false, "orbital_moments_μB": {"spins along [0.33 0.08 1]": {"Fe": 0.007, "O1": 0.002}, "spins along [0.45 1 −0.26]": {"Fe": 0.008, "O1": 0.003}}}, "ground_state": {"method": "r²SCAN+U", "program": "dft", "energy_above_hull_meV_per_atom": 24, "magnetic_order": "antiferromagnetic"}, "notes_on_the_results": {"notes": ["In the calculated order, spins are opposed in 2/3 of the Fe–Fe pairs at 5.58 Å and in none at 5.65 Å. The real crystal's pattern can be another.", "The easiest direction comes out as [0.33 0.08 1]. Spins along [0.45 1 −0.26] cost 0.051 meV per magnetic atom more, and along [1 −0.17 0.06], the hardest, 0.066. The barrier between the first two is K = 0.057 MJ/m³. In our tests on insulators semilocal functionals have missed by as much as this K, so which direction is easiest is in some doubt. The order has less symmetry than the crystal, and this is for the domain whose spins are reversed by the shortest step along [1 −1 0] and kept by that along [110].", "In meV per magnetic atom, the energy along [0.45 1 −0.26] less that along [0.33 0.08 1] is made of +0.050 from spin–orbit coupling in second variation and +0.001 from the dipolar fields between the atoms (without a sample's shape). Half the change in each element's spin–orbit energy is Na −0.001, Cd +0.029, Fe +0.021, O +0.000. That splits what two elements cause together equally between them, and would add up to the first part if second order were exact.", "Orbital moments are means over a site's atoms, projected on orthogonalised (Löwdin) atomic orbitals, in second variation, and positive where parallel to the atom's spin.", "The dipolar part is summed over the spin density of the run without spin–orbit coupling. It leaves out each atom's field on itself, taking an atom to be all the points that lie nearest to it.", "In its projected form, r²SCAN sees the spin density only along the direction that is being tested, so a tilt of the spins away from that direction has no exchange field.", "The finest k-mesh has 600 points, with a smearing of 0.05 eV. The directions are compared by their free energies at that smearing. The PAW data and the cutoff, of 594 eV, are the defaults of the DFT code."]}, "run_times": {"this_property": ["r²SCAN single point (24 atoms, 75 k-points, spin-polarised): 50 s on 8 vCPUs (Intel Xeon).", "NumPy and SciPy, dipolar sum over the spin density: 12 s on 8 vCPUs (Intel Xeon).", "r²SCAN single point with force-theorem magnetic anisotropy, continued from the converged state (24 atoms, 75 k-points, 600-point k-mesh for the non-self-consistent bands, spin-polarised): 11 min on 8 vCPUs (Intel Xeon).", "Together these used 1.7 vCPU-hours."]}}